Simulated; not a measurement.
{"material": "ScPt₃ on Cd₂SeTe(110)", "family": "metallic compounds on III–V and II–VI semiconductors", "design": {"semiconductor": "Cd2SeTe", "face": "(110)", "contact": "ScPt3"}, "name": "ScPt₃ on Cd₂SeTe(110)", "semiconductor": "Cd2SeTe", "semiconductor_face": "(110)", "contact": "ScPt3", "contact_structure": "relaxed from COD 1523300", "contact_space_group": "Pm-3m", "spin": "none, so any magnetic order is left out", "terminating_element": null, "segregated_element": null, "method": "Periodic cells of alternating semiconductor and contact, each with two interfaces and its own orientation of the contact, which takes the strain. The learned potential PET-MAD chose each cell's endings and arrangement. Our DFT code then relaxed all but the semiconductor's middle in r²SCAN (PAW, 480 eV). A barrier joins r²SCAN's Fermi level to the bulk's HSE06 band edges through the electrostatic potential in that middle, with spin–orbit coupling in the valence edge. It and the interface energy are means of the cell's two interfaces. The interface energy is against the bulk semiconductor and the strained contact, whose strain energy is the learned potential's, at the chemical potentials given, which are in the middle of any range that is left free, and against the pure element for any added atoms. That with no reservoir has each cell at the potentials that favour it least, of those that the two crystals allow with the difference between the two mixed elements held as given. A relaxation has settled once its forces are under 0.12 eV/Å and the next step promises under 0.03 eV, or once they are under 0.35 eV/Å and two steps have gained under 0.03 eV.", "check_against_measurements": {"summary": "This method failed its comparison with measurements on such contacts. Against 47 published barriers of cleanly laid contacts on III–V crystals, nearly all pure metals and two on an antimony-covered face, it was 0.30 eV off (root mean square), and 0.19 eV too low on average. The difference between two contacts on one crystal was 0.22 eV off, which is worse than the 0.17 eV of predicting none, though the difference between two semiconductors under one metal did beat that. These compounds, the ordered alloys and interface energies are unchecked. So these values are this method's, and aren't known to be a real contact's.", "properties": {}}, "notes": ["with one cell, the barrier is that of the arrangement found, and another search could give a different one", "every interface is clean and at 0 K; the search lets the outer 3 to 4 Å of each crystal mix, which for a reactive metal can take up most or all of the contact, as that may be only 11 Å thick", "the search is short and can miss the lowest arrangement, and the barriers have no image lowering or band bending", "the k-mesh is shifted to leave out the zone's centre, so states at a band's very edge aren't sampled; a negative barrier means that the Fermi level lies in the band, and its size is rough", "VASP supplied the band edges' small steps from the k-mesh to the true extrema, and the spin–orbit shift", "the two mixed elements' chemical potentials differ as the energies of formation of CdSe and CdTe do, or as nearly as the contact allows", "Cd₂SeTe is an ordered crystal, which stands for the alloy with equal parts", "a parent compound's calculated gap is 0.2 to 0.4 eV too narrow, so this crystal's is probably narrower than the real alloy's", "the comparison with measurements above has no II–VI crystal; in a separate one, electron barriers on ZnS, ZnTe and CdTe were nearly 0.4 eV too low"], "caution": "Some of these results are doubtful; see the notes after them.", "electron_barrier_eV": -0.17, "hole_barrier_eV": 1.26, "hse06_band_gap_eV": 1.1, "interface_energy_J_per_m2": 1.0, "interface_energy_with_no_reservoir_J_per_m2": 1.88, "values_are": "means over the cells", "cells_without_a_result": 0, "barrier_standard_error_eV": 0.14, "barrier_standard_error_is": "from the 0.14 eV by which such a contact's cells usually scatter", "chemical_potentials_against_the_elements_eV": {"Cd": -0.55, "Se": -0.95, "Te": -0.55, "Sc": -2.26, "Pt": -0.75}, "cells": [{"contact_face": "(110)", "contact_strains_percent": [-2.0, -2.6], "area_angstrom2": 85.4, "formula": "Cd35Pt52Sc21Se19Te18", "electron_barrier_eV": -0.17, "hole_barrier_eV": 1.26, "interface_energy_J_per_m2": 1.0, "k_mesh": [4, 2, 1], "largest_force_eV_per_angstrom": 0.067, "relaxation_settled": true, "thickest_mixed_layer_angstrom": 1.3, "contact_atoms": 73, "contact_atoms_over_3.6_angstrom_from_the_semiconductors": 43, "structure_from_the_learned_potential": {"lattice_angstrom": [[4.501, 6.324, 0.0], [-9.002, 6.324, 0.0], [-0.456, 3.006, 40.468]], "species": ["Sc", "Sc", "Sc", "Sc", "Pt", "Pt", "Pt", "Pt", "Pt", "Pt", "Pt", "Pt", "Pt", "Pt", "Pt", "Pt", "Pt", "Pt", "Sc", "Pt", "Sc", "Sc", "Sc", "Pt", "Te", "Cd", "Cd", "Te", "Se", "Te", "Sc", "Se", "Se", "Cd", "Cd", "Cd", "Se", "Te", "Cd", "Te", "Cd", "Cd", "Te", "Se", "Cd", "Se", "Cd", "Se", "Cd", "Cd", "Te", "Cd", "Te", "Cd", "Te", "Se", "Cd", "Se", "Cd", "Se", "Cd", "Cd", "Te", "Cd", "Te", "Cd", "Te", "Se", "Cd", "Se", "Cd", "Se", "Cd", "Cd", "Te", "Cd", "Te", "Cd", "Te", "Se", "Cd", "Se", "Cd", "Se", "Cd", "Cd", "Cd", "Te", "Cd", "Te", "Te", "Se", "Se", "Cd", "Cd", "Cd", "Se", "Sc", "Sc", "Sc", "Sc", "Pt", "Pt", "Pt", "Pt", "Pt", "Pt", "Pt", "Pt", "Pt", "Pt", "Pt", "Pt", "Pt", "Pt", "Pt", "Pt", "Sc", "Sc", "Sc", "Sc", "Pt", "Pt", "Pt", "Pt", "Pt", "Pt", "Pt", "Pt", "Pt", "Pt", "Pt", "Pt", "Sc", "Sc", "Sc", "Sc", "Pt", "Pt", "Pt", "Pt", "Pt", "Pt", "Pt", "Pt"], "cartesian_positions_angstrom": [[-5.016, 4.339, -18.708], [-2.774, 7.492, -18.701], [-0.544, 1.171, -18.679], [1.719, 4.368, -18.666], [-7.288, 5.934, -18.643], [-5.036, 9.099, -18.641], [-0.528, 5.934, -18.607], [-2.772, 2.739, -18.576], [-2.771, 9.87, -17.297], [-7.263, 8.336, -17.244], [-0.527, 3.596, -17.168], [-2.806, 5.134, -17.17], [-5.044, 6.718, -17.171], [-0.515, 8.283, -17.174], [1.704, 6.651, -17.065], [-5.028, 11.415, -17.061], [-0.468, 1.223, -15.92], [-5.045, 4.342, -15.816], [-7.249, 5.95, -15.801], [-2.818, 7.5, -15.786], [-5.011, 9.065, -15.775], [-0.57, 5.97, -15.714], [-2.778, 2.739, -15.648], [1.667, 4.258, -15.59], [-2.344, 9.551, -14.223], [3.443, 5.701, -14.025], [-4.101, 6.016, -13.904], [-7.149, 8.37, -13.785], [-1.776, 4.389, -13.764], [1.014, 7.389, -13.236], [0.626, 4.596, -13.026], [-4.642, 11.171, -11.445], [-4.552, 5.047, -11.326], [-2.252, 9.883, -11.323], [-2.562, 3.251, -11.307], [-6.446, 9.293, -11.01], [0.12, 4.221, -10.554], [-2.223, 8.016, -9.184], [4.395, 6.181, -9.083], [-2.284, 1.621, -9.036], [-4.362, 6.198, -8.907], [0.005, 6.281, -8.9], [-6.722, 7.69, -8.828], [-4.469, 4.694, -6.727], [-2.264, 9.565, -6.788], [-4.518, 11.067, -6.802], [2.232, 3.288, -6.731], [-0.012, 4.753, -6.697], [-2.215, 3.248, -6.737], [-4.501, 6.213, -4.5], [-2.25, 7.905, -4.5], [-4.501, 12.537, -4.5], [-6.751, 7.905, -4.5], [0.0, 6.213, -4.5], [2.25, 7.905, -4.5], [-4.501, 4.744, -2.25], [-2.25, 9.598, -2.25], [-4.501, 11.068, -2.25], [2.25, 3.273, -2.25], [0.0, 4.744, -2.25], [-2.25, 3.273, -2.25], [-4.501, 6.213, 0.0], [-2.25, 7.905, 0.0], [-4.501, 12.537, 0.0], [-6.751, 7.905, 0.0], [0.0, 6.213, 0.0], [2.25, 7.905, 0.0], [-4.501, 4.744, 2.25], [-2.25, 9.598, 2.25], [-4.501, 11.068, 2.25], [2.25, 3.273, 2.25], [0.0, 4.744, 2.25], [-2.25, 3.273, 2.25], [-4.501, 6.213, 4.5], [-2.25, 7.905, 4.5], [-4.501, 12.537, 4.5], [-6.751, 7.905, 4.5], [0.0, 6.213, 4.5], [2.25, 7.905, 4.5], [-4.576, 4.68, 6.667], [-2.257, 9.422, 6.88], [-4.457, 10.945, 6.624], [2.236, 3.213, 6.814], [0.024, 4.779, 6.818], [-2.248, 3.376, 6.675], [-8.848, 6.44, 8.503], [-4.524, 6.212, 8.793], [2.304, 7.927, 8.836], [0.079, 6.199, 9.109], [-2.254, 7.84, 9.268], [-6.684, 8.068, 9.302], [-4.628, 11.22, 10.683], [-4.466, 4.405, 10.886], [-2.171, 2.698, 11.383], [-4.043, 8.672, 11.432], [-6.774, 5.916, 11.5], [0.711, 5.307, 11.636], [-0.92, 9.05, 12.992], [-3.327, 5.684, 13.0], [3.452, 5.713, 13.045], [1.314, 2.701, 13.063], [-0.965, 4.258, 13.141], [1.206, 7.295, 13.148], [-5.48, 7.39, 13.287], [-3.232, 10.486, 13.352], [-0.977, 1.814, 14.369], [-7.768, 6.607, 14.44], [-3.219, 3.378, 14.464], [-3.201, 8.101, 14.485], [-5.47, 4.976, 14.541], [-1.013, 6.58, 14.538], [-5.532, 9.753, 14.553], [1.247, 4.989, 14.68], [-3.24, 5.757, 15.95], [1.238, 2.586, 15.966], [-0.971, 8.932, 15.956], [3.538, 5.805, 15.967], [1.272, 7.372, 16.039], [-1.007, 4.176, 16.037], [-3.227, 10.514, 16.062], [-5.489, 7.35, 16.092], [-0.987, 1.821, 17.446], [-5.476, 4.971, 17.466], [1.265, 4.979, 17.481], [-3.23, 8.138, 17.436], [-3.236, 3.401, 17.455], [-7.741, 6.566, 17.459], [-0.99, 6.562, 17.456], [-5.49, 9.73, 17.461], [1.266, 7.36, 18.917], [-3.233, 10.51, 18.909], [-0.993, 4.187, 18.915], [-5.48, 7.352, 18.91], [3.513, 5.774, 18.903], [-0.985, 8.925, 18.91], [1.263, 2.609, 18.906], [-3.23, 5.77, 18.912], [-7.74, 6.564, 20.344], [-3.24, 3.403, 20.373], [-5.483, 9.725, 20.358], [-0.991, 6.564, 20.369], [-0.991, 1.822, 20.382], [-5.474, 4.974, 20.362], [1.268, 4.98, 20.348], [-3.224, 8.129, 20.361]]}, "structure_relaxed_in_r2scan": {"lattice_angstrom": [[4.501, 6.324, 0.0], [-9.002, 6.324, 0.0], [-0.503, 3.02, 40.466]], "species": ["Sc", "Sc", "Sc", "Sc", "Pt", "Pt", "Pt", "Pt", "Pt", "Pt", "Pt", "Pt", "Pt", "Pt", "Pt", "Pt", "Pt", "Pt", "Sc", "Pt", "Sc", "Sc", "Sc", "Pt", "Te", "Cd", "Cd", "Te", "Se", "Te", "Sc", "Se", "Se", "Cd", "Cd", "Cd", "Se", "Te", "Cd", "Te", "Cd", "Cd", "Te", "Se", "Cd", "Se", "Cd", "Se", "Cd", "Cd", "Te", "Cd", "Te", "Cd", "Te", "Se", "Cd", "Se", "Cd", "Se", "Cd", "Cd", "Te", "Cd", "Te", "Cd", "Te", "Se", "Cd", "Se", "Cd", "Se", "Cd", "Cd", "Te", "Cd", "Te", "Cd", "Te", "Se", "Cd", "Se", "Cd", "Se", "Cd", "Cd", "Cd", "Te", "Cd", "Te", "Te", "Se", "Se", "Cd", "Cd", "Cd", "Se", "Sc", "Sc", "Sc", "Sc", "Pt", "Pt", "Pt", "Pt", "Pt", "Pt", "Pt", "Pt", "Pt", "Pt", "Pt", "Pt", "Pt", "Pt", "Pt", "Pt", "Sc", "Sc", "Sc", "Sc", "Pt", "Pt", "Pt", "Pt", "Pt", "Pt", "Pt", "Pt", "Pt", "Pt", "Pt", "Pt", "Sc", "Sc", "Sc", "Sc", "Pt", "Pt", "Pt", "Pt", "Pt", "Pt", "Pt", "Pt"], "cartesian_positions_angstrom": [[-4.972, 4.324, -18.715], [-2.733, 7.465, -18.703], [-0.515, 1.161, -18.682], [1.758, 4.36, -18.685], [-7.248, 5.912, -18.664], [-4.994, 9.08, -18.666], [-0.482, 5.913, -18.628], [-2.735, 2.73, -18.601], [-2.747, 9.859, -17.302], [-7.216, 8.317, -17.293], [-0.481, 3.567, -17.172], [-2.762, 5.113, -17.173], [-5.008, 6.708, -17.157], [-0.464, 8.259, -17.173], [1.764, 6.661, -17.066], [-5.005, 11.414, -17.084], [-0.393, 1.225, -15.826], [-5.007, 4.294, -15.846], [-7.222, 5.923, -15.856], [-2.758, 7.5, -15.816], [-5.017, 9.064, -15.816], [-0.532, 5.928, -15.774], [-2.705, 2.739, -15.679], [1.693, 4.271, -15.58], [-2.365, 9.577, -14.262], [3.336, 5.776, -14.009], [-4.114, 6.021, -13.967], [-7.474, 8.434, -13.953], [-1.804, 4.501, -13.709], [0.977, 7.476, -13.157], [0.579, 4.708, -12.944], [-4.704, 11.138, -11.416], [-4.578, 5.064, -11.321], [-2.288, 9.948, -11.298], [-2.563, 3.265, -11.326], [-6.55, 9.299, -11.001], [0.07, 4.207, -10.488], [-2.244, 8.022, -9.192], [4.35, 6.132, -9.065], [-2.293, 1.626, -9.014], [-4.374, 6.181, -8.912], [-0.008, 6.301, -8.885], [-6.757, 7.648, -8.831], [-4.479, 4.697, -6.714], [-2.27, 9.568, -6.804], [-4.535, 11.044, -6.772], [2.212, 3.272, -6.759], [-0.014, 4.755, -6.686], [-2.22, 3.259, -6.739], [-4.501, 6.213, -4.5], [-2.25, 7.905, -4.5], [-4.501, 12.537, -4.5], [-6.751, 7.905, -4.5], [0.0, 6.213, -4.5], [2.25, 7.905, -4.5], [-4.501, 4.744, -2.25], [-2.25, 9.598, -2.25], [-4.501, 11.068, -2.25], [2.25, 3.273, -2.25], [0.0, 4.744, -2.25], [-2.25, 3.273, -2.25], [-4.501, 6.213, 0.0], [-2.25, 7.905, 0.0], [-4.501, 12.537, 0.0], [-6.751, 7.905, 0.0], [0.0, 6.213, 0.0], [2.25, 7.905, 0.0], [-4.501, 4.744, 2.25], [-2.25, 9.598, 2.25], [-4.501, 11.068, 2.25], [2.25, 3.273, 2.25], [0.0, 4.744, 2.25], [-2.25, 3.273, 2.25], [-4.501, 6.213, 4.5], [-2.25, 7.905, 4.5], [-4.501, 12.537, 4.5], [-6.751, 7.905, 4.5], [0.0, 6.213, 4.5], [2.25, 7.905, 4.5], [-4.552, 4.66, 6.632], [-2.234, 9.418, 6.904], [-4.437, 10.94, 6.602], [2.255, 3.242, 6.814], [0.044, 4.787, 6.815], [-2.219, 3.373, 6.688], [-8.831, 6.419, 8.5], [-4.473, 6.194, 8.755], [2.336, 7.932, 8.848], [0.103, 6.207, 9.128], [-2.235, 7.84, 9.284], [-6.642, 8.029, 9.247], [-4.61, 11.195, 10.656], [-4.442, 4.427, 10.814], [-2.21, 2.693, 11.417], [-4.019, 8.689, 11.489], [-6.747, 5.835, 11.48], [0.761, 5.261, 11.676], [-0.937, 9.033, 13.027], [-3.334, 5.679, 13.018], [3.458, 5.71, 13.057], [1.276, 2.685, 13.118], [-0.981, 4.27, 13.151], [1.176, 7.284, 13.152], [-5.53, 7.376, 13.285], [-3.24, 10.511, 13.375], [-0.995, 1.803, 14.37], [-7.785, 6.607, 14.472], [-3.232, 3.377, 14.456], [-3.216, 8.088, 14.409], [-5.468, 4.974, 14.525], [-1.036, 6.588, 14.517], [-5.544, 9.752, 14.522], [1.229, 4.989, 14.67], [-3.257, 5.767, 15.953], [1.225, 2.582, 15.975], [-0.994, 8.935, 15.951], [3.524, 5.8, 15.972], [1.261, 7.381, 16.027], [-1.03, 4.169, 16.026], [-3.236, 10.512, 16.062], [-5.498, 7.35, 16.064], [-1.0, 1.814, 17.46], [-5.492, 4.975, 17.458], [1.255, 4.978, 17.46], [-3.237, 8.134, 17.432], [-3.257, 3.403, 17.451], [-7.75, 6.56, 17.463], [-0.996, 6.557, 17.441], [-5.499, 9.728, 17.443], [1.253, 7.353, 18.907], [-3.244, 10.504, 18.902], [-1.002, 4.191, 18.902], [-5.492, 7.352, 18.898], [3.502, 5.772, 18.89], [-0.994, 8.922, 18.895], [1.252, 2.608, 18.888], [-3.24, 5.77, 18.899], [-7.75, 6.557, 20.335], [-3.253, 3.407, 20.35], [-5.497, 9.724, 20.335], [-0.996, 6.558, 20.356], [-0.994, 1.824, 20.35], [-5.488, 4.973, 20.346], [1.252, 4.974, 20.319], [-3.231, 8.126, 20.348]]}}], "notes_on_the_results": {"notes": ["at electron barriers under 0.14 eV the Fermi level is inside r²SCAN's own conduction band, whose electrons may hold the barrier up", "the search could add or remove atoms at the chemical potentials given, as if from a reservoir, and the interface energy includes what that gained; had the two crystals been their only source, with pure elements left over or the alloy's proportions shifted, the same cells would give 1.88 J/m², or less if those elements reacted in turn"]}, "run_times": ["structure search with the learned potential PET-MAD (145 atoms): 963 s on 16 vCPUs (AMD EPYC).", "r²SCAN relaxation in our DFT code (145 atoms): 538 s on 16 vCPUs (Intel Xeon).", "r²SCAN single point in our DFT code (145 atoms): 1,827 s on 16 vCPUs (Intel Xeon)."]}